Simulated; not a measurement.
{"reaction": "[HfF₃(OH)₃]²⁻ + HF ⇌ [HfF₄(OH)₂]²⁻ + H₂O", "what": "Exchange of hydroxide, oxide or water for HF, to give Hf(IV) with 4 × fluoride, at a net charge of −2", "ligand": {"name": "fluoride", "as_a_neutral_molecule": "HF", "SMILES_without_its_movable_protons,_and_with_its_donors_numbered": "[F-:1]"}, "about": "An equilibrium in water at 25 °C and infinite dilution, of the sort that decides what wet etches, cleans and polishes dissolve and keep in solution. A complex here has one central atom, and is given in its lowest form found, with whatever number of bound waters that has. Ions and ligands are crossed to fill series, so many of these species would really precipitate, polymerise or react further, or form too slowly to be seen, and none of that is considered.", "series": ["Exchange of hydroxide, oxide or water for HF, to give M(IV) with 4 × fluoride, at a net charge of −2", "Exchange of hydroxide, oxide or water for L, with a charge of 0, to give Hf(IV) with 4 × L, at a net charge of −2", "Exchange of hydroxide, oxide or water for HF, to give Hf(IV) with n × fluoride, at a net charge of −2", "Exchange of hydroxide, oxide or water for HF, to give Hf(IV) with 4 × fluoride, at a net charge of q"], "method": {"solvent": "There are two models of the water, both inside a continuum. The fuller one gives each solute 12 explicit outer waters, beyond any that are bound to its centre. The other has no outer waters. The continuum has no hydrogen bonds, and hydrates small or highly charged ions too weakly, so without outer waters a reaction that neutralises charge is often too favourable by many powers of ten.", "structures": "The learned potential OrbMol-v2, with a cheap continuum and corrections from DFT, searched the number of bound waters, the donors, the protons' places, the shape and the conformation. The lowest forms were then relaxed in B3LYP-D4 by PySCF, in C-PCM water with SMD's radii, with def2-SVP on H to F, def2-TZVP on heavier atoms (less the main groups' f functions), and diffuse functions on N, chalcogens and halogens. They were ranked by their free energy in ωB97M-V, the main method, less 8 kJ/mol for each bound water, which is our estimate of its gain from outer waters. The lowest was given outer waters, as were any close second and any likely form with one or two more bound waters, which may last only among outer ones. The lowest of those was then taken, by that method and the potential's vibrations, or by DFT's own where those were in doubt. It's used in every method. The model with no outer waters uses the form from which that cluster was begun, which needn't be its own lowest. Except under its clusters, a species is described below as it is with no outer waters.", "outer_waters": "The learned potential searched about 250 arrangements of the outer waters on that form, and B3LYP-D4 relaxed the whole of the likeliest cluster in which the solute keeps its protons and ligands. Its vibrations are from one-sided differences of DFT's forces, less the potential's estimate of their anharmonic error. A solute X has the chemical potential of X(H₂O)₁₂, less that of (H₂O)₁₂ at a twelfth of the liquid's concentration. One minimum so stands for the liquid's many arrangements. Bound waters may come off as it relaxes, which leaves more than 12 outer ones, and those further ones are subtracted at water's own chemical potential. The solute's conformation isn't searched again among the waters, so it may keep an inner hydrogen bond that they would really open. A free ligand, or an ion with only water's ligands, usually has the mean of two or three independent searches. Any CCSD(T) value with outer waters is ωB97M-V's, plus what CCSD(T) changes in the reaction without them, in which each proton is for this counted as H₃O⁺ less H₂O. There is none if a species has another form among the waters.", "free_energies": "All methods share the terms for nuclear motion: a rigid rotor with B3LYP-D4's unscaled harmonic vibrations, from differences of its forces, with Grimme's free-rotor entropy for modes under about 100 cm⁻¹. Small imaginary wavenumbers, which waters' nearly free turns often give, count as real. The terms include the spin's multiplicity and the symmetry number, which for a complex and its clusters is that of its donors on the nearest ideal polyhedron, halved if it's chiral and its ligand isn't. A linear complex has the whole molecule's, if that is larger. Other forms, conformers and orbital degeneracy aren't counted. Solutes are at 1 mol/L, and water is the pure liquid.", "stand_ins": "So it searched again, with a closed-shell element standing in for the centre, for the forms and outer waters of [HfF₃(OH)₃]²⁻, and for the forms and outer waters of [HfF₄(OH)₂]²⁻. DFT relaxed both results with the real element, and the second was taken if it was clearly lower or a new form.", "energies": "Final energies are single points by PySCF, in the def2-TZVPD basis with density fitting, in SMD's continuum of water at 25 °C, with SMD18's radii for Br and I and at least 2 Å for each metal. Elements past Kr have def2's scalar-relativistic core potentials, and there is no other relativity, no spin–orbit coupling and no counterpoise correction. The second continuum is C-PCM, with 1.2 times the van der Waals radii (1.32 Å for H, and at least 2.4 Å for metals) and no surface tensions. The values in a vacuum are on the same structures. There most ions with two or more negative charges don't bind their last electrons, which only the basis holds in. CCSD(T) is a composite estimate of its basis limit in a vacuum, with ωB97M-V's solvation energy added: Hartree–Fock in quadruple zeta, MP2's correlation extrapolated from triple and quadruple zeta (both by PySCF), and Psi4's DLPNO-CCSD(T) less its local MP2 in triple zeta, with its normal cut-offs, but for a tight one on pairs and looser ones on triples. The bases are jun-cc-pV(n+d)Z for H, B to F and Al to Cl, cc-pwCVnZ for the d block, and aug-cc-pwCVnZ less its highest diffuse shell for the heavier p block, with core potentials from Cu on. The d block's outer cores and the heavier p block's d shells are correlated, and other cores are frozen. On 14 small reactions of ours, the local approximation was 0.014 eV (0.6% of their mean size) from canonical CCSD(T) on average, and at most 0.04 eV (3%), and bound every complex a little too weakly.", "water": "With outer waters, a water molecule's chemical potential is the step from (H₂O)₁₂ to (H₂O)₁₃, by the means of about 16 searches of each. Without them, it's that of one molecule in the continuum, at 55.34 mol/L.", "properties": "Charges, spins and Wiberg's bond orders are of ωB97M-V's orbitals in SMD, in intrinsic atomic orbitals that are built on the free atoms' Hartree–Fock orbitals. The frontier levels are that calculation's too, where the lowest empty one is often a diffuse state, and the dipole is about the centre of mass.", "tests": "Of 464 species that were searched again with twice the starts, 13 came out over 14 kJ/mol lower with outer waters, which is 2.5 powers of ten in a constant, and 13 as much higher. The largest fall was 25 kJ/mol. Of 925 searches of outer waters on ions that had several, 1 ended over 25 kJ/mol above their middle one, or the lower of two. Such a stray is left out, but wouldn't be noticed in a complex with a ligand, which nearly always has only one. In 189 reactions with no outer waters, ωB97M-V/def2-QZVPPD was 2.9 kJ/mol from the main method on average (4.2% of their free energies' mean size). In 189 reactions with no outer waters, ωB97M-V by Psi4 was 0.9 kJ/mol from the main method on average (1.3% of their free energies' mean size).", "runs": "The runs below include those on rival forms, whose warnings needn't apply to the forms that are used."}, "results": [{"model": "with 12 outer waters", "equation": "[HfF₃(OH)₃]²⁻ + HF ⇌ [HfF₄(OH)₂]²⁻ + H₂O", "known_error": "We found too few measured constants of this sort to check it. As a rough guide, this is the check of our binding constants. Against 553 binding constants that were measured, or follow from measured constants, ωB97M-V's values with 12 outer waters were 2.5 powers of ten off on average (50% of their mean size), with a mean error of +1.8.", "scatter": "Independent searches of one solute's outer waters scatter by about 6 kJ/mol, which here is a standard deviation of about 1.5 in the value.", "log₁₀ K of exchange": {"ωB97M-V": 9.8, "PBE0-D3(BJ)": 9.0, "r²SCAN-D4": 8.7, "CCSD(T)": 9.6}, "agreement": "The 4 methods agree in sign, and span 1.1, or 11% of ωB97M-V's value. They share the structures and the model of the water, whose errors aren't in that spread."}, {"model": "with no outer waters", "equation": "[HfF₃(OH)₃]²⁻ + HF ⇌ [HfF₄(OH)₂]²⁻ + H₂O", "known_error": "We found too few measured constants of this sort to check it. As a rough guide, this is the check of our binding constants. Against 553 binding constants that were measured, or follow from measured constants, ωB97M-V's values with no outer waters were 9.3 powers of ten off on average (185% of their mean size), with a mean error of +9.3.", "log₁₀ K of exchange": {"ωB97M-V": 13.6, "PBE0-D3(BJ)": 13.6, "r²SCAN-D4": 14.1, "LC-ωPBE-D3(BJ)": 14.1, "CCSD(T)": 13.5}, "agreement": "The 5 methods agree in sign, and span 0.6, or 4% of ωB97M-V's value. They share the structures and the model of the water, whose errors aren't in that spread.", "in_another_continuum": {"ωB97M-V in C-PCM": 14.4}}], "free_energy's_parts_kJ_per_mol": {"ωB97M-V energy in a vacuum": -93.8, "ωB97M-V SMD solvation": 10.2, "B3LYP-D4 nuclear motion, with spin and symmetry": 5.9, "total with no outer waters": -77.7, "ωB97M-V change to the model with outer waters": 21.9, "total with 12 outer waters": -55.8}, "species": [{"species": "[HfF₃(OH)₃]²⁻", "spin": "singlet", "coordination_number": 6, "shape": "octahedral", "opposite_each_other": ["F and OH", "F and OH", "F and OH"], "bonds_to_the_centre": [{"donor": "F", "B3LYP-D4_lengths_Å": [2.062, 2.062, 2.062], "ωB97M-V_bond_orders": [0.55, 0.55, 0.55]}, {"donor": "OH", "B3LYP-D4_lengths_Å": [2.088, 2.088, 2.088], "ωB97M-V_bond_orders": [0.66, 0.66, 0.66]}], "ωB97M-V_charges_e": {"Hf": 1.73, "F, on average": -0.65, "OH, on average": -0.59}, "most_positive_proton": {"on": "O", "ωB97M-V_charge_e": 0.379, "B3LYP-D4_bond_length_Å": 0.967}, "ωB97M-V_levels_eV": {"highest filled": -10.208, "lowest empty": 0.926}, "ωB97M-V_dipole_D": 5.76, "ωB97M-V_SMD_solvation_energy_kJ_per_mol": -884.0, "CCSD_T1_diagnostic": 0.0156, "B3LYP-D4_zero_point_energy_kJ_per_mol": 106.5, "symmetry_number": 3, "searched": {"relaxations by the learned potential": 704, "constitutions ranked by DFT": 20, "forms that DFT began to relax": 20}, "its_clusters_with_outer_waters": [{"hydrogen_bonds_given_to_the_outer_waters": 3, "hydrogen_bonds_taken_from_them": 10, "ωB97M-V_charge_on_them_e": -0.6, "B3LYP-D4_bonds_to_the_centre_Å": {"F": [2.058, 2.062, 2.08], "OH": [2.088, 2.092, 2.098]}, "ωB97M-V_chemical_potential_less_that_with_no_outer_waters_kJ_per_mol": -34.4}]}, {"species": "HF", "spin": "singlet", "most_positive_proton": {"on": "F", "ωB97M-V_charge_e": 0.511, "B3LYP-D4_bond_length_Å": 0.936}, "ωB97M-V_most_negative_donor's_charge_e": -0.51, "ωB97M-V_levels_eV": {"highest filled": -14.327, "lowest empty": 2.126}, "ωB97M-V_dipole_D": 2.17, "ωB97M-V_SMD_solvation_energy_kJ_per_mol": -17.9, "CCSD_T1_diagnostic": 0.01, "B3LYP-D4_zero_point_energy_kJ_per_mol": 23.4, "symmetry_number": 1, "searched": {"relaxations by the learned potential": 88, "constitutions ranked by DFT": 1, "forms that DFT began to relax": 1}, "its_clusters_with_outer_waters": [{"hydrogen_bonds_given_to_the_outer_waters": 1, "hydrogen_bonds_taken_from_them": 2, "ωB97M-V_charge_on_them_e": 0.17, "ωB97M-V_chemical_potential_less_that_with_no_outer_waters_kJ_per_mol": -12.1}, {"hydrogen_bonds_given_to_the_outer_waters": 1, "hydrogen_bonds_taken_from_them": 1, "ωB97M-V_charge_on_them_e": 0.16, "ωB97M-V_chemical_potential_less_that_with_no_outer_waters_kJ_per_mol": -9.1}, {"hydrogen_bonds_given_to_the_outer_waters": 1, "hydrogen_bonds_taken_from_them": 2, "ωB97M-V_charge_on_them_e": 0.17, "ωB97M-V_chemical_potential_less_that_with_no_outer_waters_kJ_per_mol": -8.6}]}, {"species": "[HfF₄(OH)₂]²⁻", "spin": "singlet", "coordination_number": 6, "shape": "octahedral", "opposite_each_other": ["F and F", "F and OH", "F and OH"], "bonds_to_the_centre": [{"donor": "F", "B3LYP-D4_lengths_Å": [2.049, 2.049, 2.058, 2.059], "ωB97M-V_bond_orders": [0.56, 0.56, 0.56, 0.56]}, {"donor": "OH", "B3LYP-D4_lengths_Å": [2.072, 2.074], "ωB97M-V_bond_orders": [0.69, 0.69]}], "ωB97M-V_charges_e": {"Hf": 1.77, "F, on average": -0.65, "OH, on average": -0.58}, "most_positive_proton": {"on": "O", "ωB97M-V_charge_e": 0.384, "B3LYP-D4_bond_length_Å": 0.966}, "ωB97M-V_levels_eV": {"highest filled": -10.393, "lowest empty": 0.963}, "ωB97M-V_dipole_D": 0.35, "ωB97M-V_SMD_solvation_energy_kJ_per_mol": -861.0, "CCSD_T1_diagnostic": 0.0154, "B3LYP-D4_zero_point_energy_kJ_per_mol": 77.2, "symmetry_number": 2, "searched": {"relaxations by the learned potential": 704, "constitutions ranked by DFT": 20, "forms that DFT began to relax": 19}, "B3LYP-D4_harmonic_wavenumbers_cm⁻¹": "9i 108 117 124 135 164 172 183 208 220 222 372 407 420 425 430 455 494 554 3845 3846", "B3LYP-D4_atoms_Å": "Hf 0.000 0.000 0.000; F -0.542 -0.544 1.900; F 0.510 0.313 -1.959; F -1.534 -1.191 -0.681; F 1.229 -1.652 -0.027; O 1.546 1.199 0.685; O -1.237 1.664 0.035; H 2.431 0.871 0.889; H -2.165 1.644 -0.233", "its_clusters_with_outer_waters": [{"hydrogen_bonds_given_to_the_outer_waters": 1, "hydrogen_bonds_taken_from_them": 8, "ωB97M-V_charge_on_them_e": -0.46, "B3LYP-D4_bonds_to_the_centre_Å": {"F": [2.044, 2.057, 2.067, 2.07], "OH": [2.039, 2.098]}, "ωB97M-V_chemical_potential_less_that_with_no_outer_waters_kJ_per_mol": -31.5}], "the_first_cluster's_B3LYP-D4_atoms_Å": "Hf 0.000 0.000 0.000; F -0.665 -0.595 1.868; F 0.584 0.352 -1.927; F -1.675 -0.932 -0.774; F 0.961 -1.816 -0.104; O 1.645 0.923 0.774; O -1.103 1.782 0.108; H 2.585 0.679 0.663; H -2.009 1.773 -0.238; O -1.875 2.855 2.538; H -1.084 2.910 3.116; H -1.529 2.514 1.678; O 1.691 2.814 -2.347; H 1.286 1.924 -2.265; H 1.170 3.366 -1.722; O 0.627 0.114 4.151; H 0.134 -0.137 3.341; H 0.659 1.098 4.127; O 4.265 2.344 -1.382; H 3.340 2.505 -1.681; H 4.215 1.564 -0.796; O 0.550 2.886 3.948; H 1.085 3.173 3.155; H 0.791 3.486 4.670; O 0.128 4.099 -0.414; H -0.516 4.801 -0.585; H -0.404 3.272 -0.232; O -4.061 0.024 0.228; H -3.246 -0.336 -0.180; H -3.798 0.183 1.161; O 4.386 0.153 0.472; H 4.075 -0.758 0.722; H 4.891 0.467 1.238; O 3.288 -2.205 1.246; H 3.108 -1.919 2.174; H 2.428 -2.121 0.780; O 1.867 3.424 1.679; H 1.814 2.483 1.348; H 1.285 3.900 1.051; O -3.050 0.365 2.863; H -2.732 1.299 2.859; H -2.247 -0.127 2.598; O 2.964 -1.238 3.812; H 2.128 -0.720 3.952; H 2.961 -1.911 4.509"}], "run_times": ["a search by a learned potential (OrbMol-v2, with a cheap continuum), with single points by B3LYP-D4 in C-PCM water in PySCF, 4 runs (2 to 13 atoms): 18 to 111 s each on 8 vCPUs (AMD EPYC).", "relaxation of the likeliest forms by B3LYP-D4 in C-PCM water, in PySCF, 6 runs (2 to 10 atoms): 16 to 390 s each on 4 vCPUs (AMD EPYC).", "a search by a learned potential (OrbMol-v2, with a cheap continuum), with single points and forces by B3LYP-D4 in C-PCM water in PySCF, 2 runs (15 to 16 atoms): 171 to 172 s each on 8 vCPUs (AMD EPYC).", "a search by a learned potential (OrbMol-v2, with a cheap continuum and a closed-shell stand-in for the centre), with single points and forces by B3LYP-D4 in C-PCM water in PySCF, 4 runs (9 to 16 atoms): 90 to 181 s each on 8 vCPUs (AMD EPYC).", "relaxation of the likeliest forms by B3LYP-D4 in C-PCM water, in PySCF, 2 runs (12 to 13 atoms): 84 to 165 s each on 8 vCPUs (AMD EPYC, Intel Xeon).", "vibrations by B3LYP-D4 in C-PCM water, in PySCF, 4 runs (2 to 10 atoms): 5 to 246 s each on 4 vCPUs (AMD EPYC).", "def2-TZVPD single points in PySCF, in four functionals in SMD water, and in ωB97M-V also in C-PCM and a vacuum, 10 runs (2 to 10 atoms): 9 to 209 s each on 4 vCPUs (AMD EPYC).", "a search for forms with more bound waters by a learned potential (OrbMol-v2, with a cheap continuum), with single points by B3LYP-D4 in C-PCM water in PySCF, 2 runs (15 to 16 atoms): 54 to 56 s each on 8 vCPUs (AMD EPYC).", "a search of outer waters by a learned potential (OrbMol-v2, with a cheap continuum), 5 runs (38 to 46 atoms): 374 to 795 s each on 32 vCPUs (AMD EPYC, Intel Xeon).", "relaxation with outer waters by B3LYP-D4 in C-PCM water, in PySCF, 7 runs (38 to 46 atoms): 313 to 1,956 s each on 16 vCPUs (AMD EPYC, Intel Xeon).", "a search of outer waters by a learned potential (OrbMol-v2, with a cheap continuum), with a closed-shell stand-in for the centre, 2 runs (45 to 46 atoms): 564 to 978 s each on 32 vCPUs (AMD EPYC, Intel Xeon).", "vibrations with outer waters by B3LYP-D4 in C-PCM water, in PySCF, 7 runs (38 to 46 atoms): 856 to 2,125 s each on 32 vCPUs (AMD EPYC, Intel Xeon).", "def2-TZVPD single points in PySCF, in three functionals in SMD water, 2 runs (45 to 46 atoms): 791 to 945 s each on 16 vCPUs (AMD EPYC).", "def2-TZVPD single points in PySCF, in three functionals in SMD water, 3 runs (38 atoms): 551 to 857 s each on 8 vCPUs (AMD EPYC, Intel Xeon)."]}